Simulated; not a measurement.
{"formula": "TaC", "space_group": "Fm-3m", "property": "relaxed structure and ground state", "method": {"name": "r²SCAN+rVV10", "program": "dft", "spin_orbit_shift_from": {"band gap": "r²SCAN+rVV10+SOC", "formation energy": "r²SCAN+rVV10+SOC"}, "in_general": "The crystal is relaxed with density functional theory in a plane-wave PAW code, using r²SCAN+rVV10, with spin. That is r²SCAN, a meta-GGA functional, with the nonlocal rVV10 term for dispersion forces. DFT starts from a learned potential's guess (PET-MAD or PET-OMat) where that lies near the starting structure, and from the starting structure too where the guess goes far. A few collinear magnetic orders are tried wherever a moment survives, and the relaxation keeps the starting symmetry unless such an order lowers it. All this is at 0 K, for perfectly ordered crystals, without zero-point energy, spin–orbit coupling or a Hubbard U."}, "values": {"volume_Å3_per_atom": 11.05, "density_g_per_cm3": 14.5, "formation_energy_eV_per_atom": -0.721, "cohesive_energy_eV_per_atom": 8.75, "band_gap_eV": 0.0, "formation_energy_with_spin_orbit_eV_per_atom": -0.712, "band_gap_with_spin_orbit_eV": 0.0, "magnetic_order": "none"}, "structure": {"cell": {"a": 4.454}, "sites": [["Ta", "4a", 0, 0, 0], ["C", "4b", 0.5, 0.5, 0.5]], "relaxed_in": "r²SCAN+rVV10", "starting_structure": "a measured one from the Crystallography Open Database", "before_relaxation": {"space_group": "Fm-3m", "cell": {"a": 4.454}, "sites": [["Ta", "4a", 0, 0, 0], ["C", "4b", 0.5, 0.5, 0.5]]}}, "measured": ["Measured at an unlisted temperature: a = 4.454 Å (Wyckoff, Crystal Structures, volume 1, 1963; COD 9008731). The relaxed volume is the same."], "notes_on_the_results": {"notes": ["Relaxed TaC: space group Fm-3m, 2 atoms in the primitive cell, 11.05 Å³ per atom, 14.50 g/cm³", "Neighbours: Ta has 6 C at 2.23 Å and 12 Ta at 3.15 Å [TaC₆ octahedron]. C has 6 Ta at 2.23 Å.", "Formation energy: −0.721 eV per atom, from bcc Ta (space group Im-3m) and graphite (space group P6_3/mmc).", "Cohesive energy: 8.75 eV per atom, from free atoms. The elements' own are Ta 8.34, C 7.71. The calculated values leave out spin–orbit coupling.", "Magnetism: no moments. No lower state came from starting with parallel spins.", "Band gap (r²SCAN+rVV10): none, so it is a metal. The density of states at the Fermi level, averaged over about 0.1 eV, is 0.30 per eV per atom.", "In r²SCAN+rVV10 it is a metal with spin–orbit coupling and without it. The coupling hardly changes the density of states at the Fermi level.", "In r²SCAN+rVV10 the coupling raises the formation energy by 0.009 eV per atom, to −0.712."]}, "run_times": {"this_calculation": ["r²SCAN+rVV10 single point, 4 runs (2 atoms): from 2 s (13×13×13 k-mesh, light settings) to 3 s (13×13×13 k-mesh, spin-polarised, light settings) on 4 vCPUs (AMD EPYC), summing to 10 s.", "r²SCAN+rVV10 relaxation, 2 runs (2 atoms, 4 steps): 6 s (16×16×16 k-mesh) and 7 s (21×21×21 k-mesh) on 4 vCPUs (AMD EPYC).", "r²SCAN+rVV10 single point with band energies (2 atoms, 2,000 k-points, bands at 298 k-points): 3 s on 4 vCPUs (AMD EPYC).", "r²SCAN+rVV10 single point with density of states (2 atoms, 18×18×18 k-mesh): 3 s on 4 vCPUs (AMD EPYC).", "r²SCAN+rVV10+SOC single point with density of states (2 atoms, 18×18×18 k-mesh): 10 s on 4 vCPUs (AMD EPYC).", "Together these used 2.6 vCPU-minutes."]}}